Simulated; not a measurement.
{"formula": "Ba8Pt4Au", "space_group": "Cm", "property": "Bader charges", "method": {"name": "r²SCAN, with Bader's analysis of the density", "program": "our DFT code", "known_error": "In our tests on over 100 crystals, our DFT code's and VASP's mean charges of an element differed by 0.01 e in the median, and by about 0.3 e at most, in perchlorates, where our DFT code's match a calculation with all the electrons."}, "notes": ["Sites are numbered by element in the order of the structure's list, and are given only where an element's atoms differ by 0.05 e or more.", "A Bader charge is not an oxidation state: in a salt it's usually smaller, and in an alloy it also counts how the atoms share the space.", "Our own script averages the atoms' charges, and gives any maximum of the density on a bond between two like atoms of a non-metal or metalloid to those atoms.", "Electrons between the atoms, as in an electride, count as an atom's unless the density has a maximum there.", "The values leave out spin–orbit coupling."], "structure": {"cell": {"a": 22.482, "b": 4.625, "c": 15.058, "beta": 131.36}, "sites": [["Ba", "2a", 0, 0, 0], ["Ba", "2a", 0.023, 0, 0.7427], ["Ba", "2a", 0.0719, 0, 0.4775], ["Ba", "2a", 0.3174, 0, 0.6635], ["Ba", "2a", 0.396, 0, 0.1379], ["Ba", "2a", 0.6439, 0, 0.3251], ["Ba", "2a", 0.691, 0, 0.0599], ["Ba", "2a", 0.7253, 0, 0.8128], ["Pt", "2a", 0.0156, 0, 0.2261], ["Pt", "2a", 0.2094, 0, 0.9343], ["Pt", "2a", 0.5038, 0, 0.8607], ["Pt", "2a", 0.6962, 0, 0.5771], ["Au", "2a", 0.1941, 0, 0.2247]], "relaxed_in": "r²SCAN", "starting_structure": "a calculated one from the Alexandria database"}, "values": {"mean_charges_e": {"Ba": 1.04, "Pt": -1.81, "Au": -1.09}, "charges_of_unlike_sites_e": {"Ba1": 1.08, "Ba2": 0.97, "Ba3": 0.94, "Ba4": 1.03, "Ba5": 1.01, "Ba6": 1.19, "Ba7": 1.2, "Ba8": 0.92, "Pt1": -1.77, "Pt2": -1.82, "Pt3": -1.78, "Pt4": -1.88}, "mean_basin_volumes_Å3": {"Ba": 40.9, "Pt": 47.3, "Au": 52.7}}, "ground_state": {"method": "r²SCAN", "program": "our DFT code", "energy_above_hull_meV_per_atom": 73, "magnetic_order": "none"}, "notes_on_the_results": {"notes": ["The basins leave out 3% of the cell, where the density is under 0.001 electrons per bohr³."]}, "run_times": {"this_property": ["Our DFT code, r²SCAN single point with Bader charges (13 atoms, 180 k-points): 68 s on 16 vCPUs (Intel Xeon)."]}}